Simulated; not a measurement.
{"fragment": "RuF5", "formula": "RuF5", "covered_by": "Ru*, 16 in the cell, or 16.5 a nm²", "face": "CsCl-type RuSi(110)", "about": "Part of a network of reactions for the thermal atomic layer deposition of RuSi on itself. The slab was cut from the crystal at rev-vdW-DF2's lattice (a = 2.931 Å), and is 6.3 Å thick, with its lowest 50% of atoms held and Ru and Si outermost. In rev-vdW-DF2 it had the lowest surface energy of 8 endings of 5 low-index faces that aren't polar, each in its smallest cell, at chemical potentials midway between those of the film's equilibria with its two neighbouring solids. In rev-vdW-DF2's tests of this slab with Cl, CO and an adatom, a finer k-mesh than the energies' moved an energy of adsorption by up to 0.03 eV (1.5%), a wider cell (where the site was the same) by 0.02 eV (1.1%), and more held layers by 0.04 eV (2.2%), where the percentages are of those energies' mean size. The film is taken to be this form of the crystal, though it may grow in another, or be amorphous.", "method": "Plane-wave PAW DFT in our DFT code. rev-vdW-DF2 made the structures and vibrations, from starts that learned potentials proposed, and r²SCAN+rVV10, optB88-vdW and RPBE are single points on those structures. optB88-vdW is close kin to rev-vdW-DF2, so their agreement shows little. RPBE has no dispersion, so it binds large fragments too weakly, to the slab and to each other. A star marks what is adsorbed. Energies are electronic, with no zero-point energy unless they say so. PET-MAD ran with D3 dispersion. The slab is Ru32Si32, with its lowest 32 atoms held, in a cell of 0.97 nm² by 25 Å, with a dipole correction. Its k-mesh is 2×2 shifted for structures and 3×3 for energies, which are extrapolated from a Gaussian smearing of 0.2 eV. Each energy had a search for lower electronic states. rev-vdW-DF2's also tested for a magnet, and the other methods have spin only where it found one. But r²SCAN+rVV10, which favours magnets, was tried with spin on this layer in any case. In a bond or a structure the slab's atoms are marked (s) and the layer's (l), and z is from the slab's highest atom under the layer alone. Atoms count as bonded within 1.22 times the sum of their covalent radii plus 0.1 Å, and hollows of different stacking aren't told apart. Wavenumbers are with the slab held still, so by the reduced mass the stretch of a bond to one of its atoms is too low, by up to about half where that atom is much the lighter. The layer is held still too, so the stretch of a heavy atom's bond to one of its light atoms can be several times too low. The layer serves as the surface. Its atoms stay near their places in the lowest arrangement found in which all touch the slab, and none of the slab's moves by over about 1.8 Å. Each energy is taken against that layer alone. Whatever the equation names is added to the whole layer. Whether such a layer would form, or last at a process's temperature, isn't tested here.", "the_layer_alone_in_rev-vdW-DF2": {"copies_by_their_bonds": {"Ru to 2 Ru and 2 Si": 8, "Ru to 2 Ru": 8}, "contacts_of_bonding_length_between_copies": {"Ru–Ru": 44}}, "known_errors": ["Against 9 binding energies of H, O and small molecules on Ru, Rh and Ir, derived from measurements, the mean absolute error was 0.33 eV (29% of the mean size) in rev-vdW-DF2, 0.49 (43%) in r²SCAN+rVV10, 0.33 (29%) in optB88-vdW and 0.29 (25%) in RPBE. In rev-vdW-DF2, all of them were too strong. RPBE's error is mostly that of NH₃ and two alkanes, which it binds too weakly or not at all. In rev-vdW-DF2, 7 differences between them of over 0.2 eV (0.61 on average) were 25% off, and 100% had the right sign. So rev-vdW-DF2 missed our pass mark (0.2 eV and 25%, with differences under 50% off and 85% right in sign). Trends between faces are barely tested. No measured case had a halogen, a precursor or a large ligand, or was on Mo or a compound.", "In all 26 whole reactions that were checked against tabulated enthalpies (of metal halides, carbonyls and RuO₄), all four methods put the way from the gaseous precursor to the film too far uphill, by a mean 1.6 to 1.9 eV a molecule (47% to 57% of the mean size). Their spread doesn't show this error, and how it's shared among the steps is unknown.", "That check is of clean faces. Among spectators only two values were checked, water's binding among O on Ru and CO's barrier to burning among O on Rh (with 0.44 of a layer, against the measured 0.5), and the mean absolute error was 0.18 eV (20% of the mean size) in rev-vdW-DF2, 0.33 (37%) in r²SCAN+rVV10, 0.18 (21%) in optB88-vdW and 0.27 (30%) in RPBE. These are too few for a pass.", "A lower arrangement may exist. A fragment that is no step's reactant has seldom had such a start.", "Of 161 random states and tops on covered faces, a search twice as long from another seed found one lower by over 0.1 eV for 29 (18%), by 1.12 eV at most, and only a higher one for 25. It found one for 1 of the 2 that had none.", "In 14 random cases with no spin in the narrower cells, VASP's r²SCAN+rVV10 gave the saddles' heights over their two ends within 0.008 eV of this program's on average (1.0% of their mean size), and 0.04 eV at worst."], "search": "The learned potential PET-MAD relaxed 112 starts, and then 96 changes to the lowest. The starts brought the free molecule down onto the layer, and as that could bond its centre to the surface, 72 more were docked. Another learned potential relaxed the lowest again, with more starts. DFT relaxed 2 of the proposed structures.", "reaction": "RuF5(g) → RuF5*", "its_energy_eV": {"covered": {"rev-vdW-DF2": -5.3, "r²SCAN+rVV10": -5.87, "optB88-vdW": -5.42, "RPBE": -3.86, "range": "2.01 eV, 39% of their mean size (0.57 eV without RPBE)", "signs": "agree"}}, "in_rev-vdW-DF2": {"bonded": "Ru to 3 Ru; F to 1 Ru (×4)", "bonds_to_the_slab_Å": {"Ru1–Ru(l)": [2.6, 2.62, 2.63], "F3–Ru(l)": [2.04], "F4–Ru(l)": [2.04], "F5–Ru(l)": [2.04], "F6–Ru(l)": [2.04]}, "own_bonds_Å": {"Ru1–F2": 1.89, "Ru1–F3": 2.06, "Ru1–F4": 2.07, "Ru1–F5": 2.05, "Ru1–F6": 2.05}, "bader_charge_e": -1.43, "bader_charges_e": {"Ru1": 1.41, "F2": -0.52, "F3": -0.59, "F4": -0.59, "F5": -0.56, "F6": -0.56}, "work_function_eV": {"the_layer_alone": 5.37, "with_it": 6.62}, "wavenumbers_cm-1": "78 94 95 141 149 162 193 193 219 320 323 356 357 407 410 466 474 590", "structure_Å": "Ru1 0.00 0.00 4.28; F2 -0.25 0.17 6.15; F3 -0.46 2.01 4.28; F4 -2.05 -0.23 4.28; F5 2.01 0.28 4.52; F6 0.40 -1.99 4.53; Ru(l) 0.43 -1.87 2.49; Ru(l) 1.91 0.23 2.48; Ru(l) -0.61 0.43 1.78; Ru(l) -0.99 2.98 2.56; Ru(l) -3.13 -0.07 2.56"}, "notes": ["So that value says nothing of the layer's effect, and isn't given."], "doubts": ["Some of these results are doubtful; see the notes after them."], "notes_on_the_results": {"doubts": ["RuF5* had the program's warning on its electronic state: changed order.", "On PET-MAD 12 of 112 starts of RuF5* broke up, so it may split as it lands. Its state is only the lowest that stayed whole.", "The layer alone has a moment in r²SCAN+rVV10 that differs from rev-vdW-DF2's by over 2 μB, so that energy may include the slab's own magnetism.", "The layer alone had the program's warning on its electronic state: lower energy magnetic state, saddle point, unconfirmed state."]}, "run_times": ["a search for a fragment's layers with the learned potential PET-MAD (84 atoms): 1,444 s on 16 vCPUs (AMD EPYC).", "anneals by molecular dynamics, and relaxations with a learned potential, and not DFT (80 atoms): 125 s on one shared H100.", "relaxations with a learned potential, and not DFT, 2 runs (80 to 86 atoms): 1 to 22 s each on one shared H100.", "rev-vdW-DF2 relaxation of a slab in our DFT code, 7 runs (80 to 86 atoms): 134 to 521 s each on 16 vCPUs (AMD EPYC, Intel Xeon).", "rev-vdW-DF2 single point on a slab in our DFT code, with a search for lower electronic states, 4 runs (80 to 86 atoms): 61 to 293 s each on 16 vCPUs (AMD EPYC, Intel Xeon).", "a search for a fragment's poses with the learned potential PET-MAD (86 atoms): 705 s on 16 vCPUs (AMD EPYC).", "r²SCAN+rVV10 single point on a slab in our DFT code, with a search for lower electronic states, 4 runs (80 to 86 atoms): 137 to 4,539 s each on 16 vCPUs (AMD EPYC, Intel Xeon).", "optB88-vdW single point on a slab in our DFT code, with a search for lower electronic states, 2 runs (80 to 86 atoms): 45 to 104 s each on 16 vCPUs (AMD EPYC, Intel Xeon).", "RPBE single point on a slab in our DFT code, with a search for lower electronic states, 2 runs (80 to 86 atoms): 35 to 57 s each on 16 vCPUs (AMD EPYC, Intel Xeon).", "rev-vdW-DF2 force constants of an adsorbate by finite differences in our DFT code (86 atoms): 524 s on 16 vCPUs (Intel Xeon)."]}